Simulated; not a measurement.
{"formula": "C40H32N2O4", "space_group": "P-1", "property": "relaxed structure and formation energy", "method": {"name": "r²SCAN+rVV10", "program": "dft", "known_error": "On molecular and organic crystals with hydrogen in our tests, none with a Hubbard U, it put 14 formation energies 0.1 eV per atom below their measured enthalpies, and made volumes 5% too small, on average. Its competing phases and elements may have used any of our builds. Put on one zero, their energies agreed within 0.13 meV per atom in nine of ten, but about one magnetic run in fifty ended in another state."}, "notes": ["The hull is built from a list of measured and predicted phases of these elements, in the same method. Most of those were relaxed by a learned potential and then loosely by DFT, which in a few left the potential's cell as it was.", "The formation energy leaves out zero-point energy, which matters with so much hydrogen, and in our tests those of compounds rich in N–H bonds lay 0.06 to 0.19 eV per atom below their measured enthalpies.", "The cohesive energy is relative to free atoms, and not to free molecules.", "An organic compound can lie far above the hull and still keep, since its bonds change only over high barriers.", "The groups are judged by their atoms' distances, and leave out bonds to metals.", "A label such as C1 counts that element's sites, in the structure's order.", "The formation energy is relative to graphite, H₂ molecules, O₂ molecules and N₂ molecules.", "Our list of phases has no other structure of this formula, so none was compared.", "In a crystal of molecules, the gap in r²SCAN+rVV10 was typically 35 to 45% narrower than by G₀W₀ in our tests."], "values": {"formation_energy_eV_per_atom": -0.029, "energy_above_hull_meV_per_atom": 249, "cohesive_energy_eV_per_atom": 5.21, "band_gap_eV": 3.97, "gap_is_direct": false, "least_direct_gap_eV": 4.0, "density_g_per_cm3": 1.37, "volume_Å3_per_atom": 9.4, "magnetic_order": "none", "covalent_groups_of_non_metals_per_formula_unit": {"C30H22O2": 1, "C10H10N2O2": 1}, "dimensions_of_bonding": 0, "is_polar": false, "nearest_neighbours_Å": {"H–O": 0.99, "H–N": 1.02, "C–H": 1.08, "C–C": 1.21, "C–O": 1.24}, "neighbours": {"C1, C4, C6, C10, C11, C13, C14, C15, C16 and C20": "1 H at 1.08 to 1.09 Å and 2 C at 1.38 to 1.40 Å (C–C–C 120°)", "C2": "1 O at 1.24 Å, 1 N at 1.34 Å (O–C–N 123°) and 1 C at 1.53 Å", "C3": "1 H at 1.09 Å, 1 N at 1.46 Å and 2 C at 1.52 and 1.62 Å", "C5": "1 H at 1.09 Å and 3 C (1 at 1.51, 1 at 1.53 and 1 at 1.62 Å)", "C7 and C9": "1 H at 1.08 Å and 2 C (1 at 1.33 and 1 at 1.51 to 1.52 Å) (C–C–C 117°)", "C8 and C18": "3 C at 1.39 to 1.53 Å", "C12": "1 O at 1.42 Å and 3 C (1 at 1.46 and 2 at 1.53 Å)", "C17": "2 C at 1.21 and 1.46 Å (175° apart)", "C19": "2 C at 1.21 and 1.35 Å (180° apart)", "H1, H2, H3, H5, H7, H8, H9, H10, H11, H12, H13, H14, H15 and H16": "1 C at 1.08 to 1.09 Å", "H4": "1 N at 1.02 Å, facing 1 O at 2.14 Å (N–H···O 157°)", "H6": "1 O at 0.99 Å, facing 1 O at 1.66 Å (O–H···O 171°)", "O1": "1 C at 1.24 Å", "O2": "1 H at 0.99 Å and 1 C at 1.42 Å", "N": "1 H at 1.02 Å and 2 C at 1.34 and 1.46 Å (C–N–C 120°)"}, "lowest_mixture_of_other_formulas": [{"formula": "C", "share_of_atoms": 0.455}, {"formula": "CH4", "space_group": "I-43m", "share_of_atoms": 0.288, "formation_energy_eV_per_atom": -0.258, "structure_is_from": "the Materials Project"}, {"formula": "NH3·H2O", "space_group": "Pbca", "share_of_atoms": 0.179, "formation_energy_eV_per_atom": -0.675}, {"formula": "H2O", "space_group": "R-3", "share_of_atoms": 0.077, "formation_energy_eV_per_atom": -1.067, "structure_is_from": "the Materials Project"}], "energy_above_that_mixture_meV_per_atom": 249}, "structure": {"cell": {"a": 7.435, "b": 7.573, "c": 13.365, "alpha": 89.36, "beta": 77.21, "gamma": 87.23}, "sites": [["C", "2i", -0.0001, 0.3678, 0.3766], ["C", "2i", 0.0377, 0.7336, 0.0506], ["C", "2i", 0.0932, 0.5707, 0.891], ["C", "2i", 0.0549, 0.199, 0.3374], ["C", "2i", 0.0815, 0.5537, 0.0948], ["C", "2i", 0.1266, 0.4991, 0.3661], ["C", "2i", 0.2547, 0.4755, 0.9239], ["C", "2i", 0.2377, 0.1628, 0.2877], ["C", "2i", 0.2496, 0.4702, 0.0239], ["C", "2i", 0.2778, 0.2209, 0.6551], ["C", "2i", 0.3093, 0.463, 0.3152], ["C", "2i", 0.305, 0.9753, 0.2507], ["C", "2i", 0.3577, 0.2563, 0.5532], ["C", "2i", 0.3643, 0.2956, 0.2761], ["C", "2i", 0.3506, 0.8669, 0.4218], ["C", "2i", 0.3833, 0.1419, 0.719], ["C", "2i", 0.3994, 0.9837, 0.1425], ["C", "2i", 0.4301, 0.8994, 0.3189], ["C", "2i", 0.4637, 0.9943, 0.0509], ["C", "2i", 0.4563, 0.789, 0.4852], ["H", "2i", 0.0425, 0.9053, 0.6539], ["H", "2i", 0.1282, 0.6066, 0.8101], ["H", "2i", 0.0847, 0.63, 0.3966], ["H", "2i", -0.0198, 0.149, 0.0831], ["H", "2i", 0.1422, 0.6036, 0.5838], ["H", "2i", 0.0948, 0.8765, 0.2045], ["H", "2i", 0.1068, 0.5763, 0.1707], ["H", "2i", 0.1327, 0.2533, 0.6852], ["H", "2i", 0.2057, 0.9027, 0.4517], ["H", "2i", 0.2756, 0.316, 0.503], ["H", "2i", 0.3654, 0.4136, 0.8666], ["H", "2i", 0.3196, 0.115, 0.7984], ["H", "2i", 0.3569, 0.4046, 0.0559], ["H", "2i", 0.4078, 0.5659, 0.3069], ["H", "2i", 0.3955, 0.7664, 0.5656], ["H", "2i", 0.5067, 0.266, 0.2367], ["O", "2i", -0.003, 0.8689, 0.1042], ["O", "2i", 0.1564, 0.8611, 0.2626], ["N", "2i", 0.05, 0.7344, 0.9494]], "relaxed_in": "r²SCAN+rVV10", "before_relaxation": {"source": "a measured one from the Crystallography Open Database", "space_group": "P-1", "cell": {"a": 7.743, "b": 7.787, "c": 13.519, "alpha": 88.12, "beta": 76.67, "gamma": 86.03}, "sites": [["C", "2i", 0.012, 0.3554, 0.3749], ["C", "2i", 0.0459, 0.7254, 0.0478], ["C", "2i", 0.0648, 0.5759, 0.8919], ["C", "2i", 0.069, 0.1901, 0.339], ["C", "2i", 0.1034, 0.5504, 0.0845], ["C", "2i", 0.1263, 0.4829, 0.3589], ["C", "2i", 0.2339, 0.487, 0.9082], ["C", "2i", 0.2437, 0.1558, 0.2864], ["C", "2i", 0.2499, 0.4755, 0.0029], ["C", "2i", 0.2794, 0.2022, 0.6567], ["C", "2i", 0.301, 0.4504, 0.3071], ["C", "2i", 0.3131, 0.9738, 0.25], ["C", "2i", 0.3551, 0.2464, 0.5584], ["C", "2i", 0.3585, 0.2877, 0.2709], ["C", "2i", 0.3611, 0.8563, 0.4173], ["C", "2i", 0.3821, 0.1298, 0.7193], ["C", "2i", 0.4048, 0.9849, 0.1413], ["C", "2i", 0.4357, 0.8986, 0.3155], ["C", "2i", 0.4651, 0.9946, 0.0515], ["C", "2i", 0.4665, 0.7825, 0.4782], ["H", "2i", 0.0101, 0.8969, 0.6497], ["H", "2i", 0.0853, 0.6114, 0.8201], ["H", "2i", 0.0871, 0.5927, 0.3829], ["H", "2i", 0.104, 0.178, 0.065], ["H", "2i", 0.1051, 0.6219, 0.5899], ["H", "2i", 0.107, 0.877, 0.214], ["H", "2i", 0.1466, 0.5624, 0.1465], ["H", "2i", 0.1574, 0.2213, 0.6814], ["H", "2i", 0.2399, 0.8782, 0.4438], ["H", "2i", 0.2848, 0.2962, 0.5166], ["H", "2i", 0.322, 0.4427, 0.8547], ["H", "2i", 0.3288, 0.0994, 0.7859], ["H", "2i", 0.3512, 0.4214, 0.0187], ["H", "2i", 0.3794, 0.538, 0.2966], ["H", "2i", 0.4155, 0.752, 0.5451], ["H", "2i", 0.4759, 0.2664, 0.2358], ["O", "2i", 0.0198, 0.8541, 0.1022], ["O", "2i", 0.171, 0.8624, 0.2624], ["N", "2i", 0.0243, 0.7336, 0.9529]]}}, "measured": ["The calculation began from the structure of COD 7202563 (Lavy and Kaftory, CrystEngComm, 2007, doi:10.1039/b615032b)."], "notes_on_the_results": {"notes": ["DFT reaches this structure both by itself and after a learned potential has taken the relaxation's first steps. No distortion of lower symmetry was looked for, except any that an order of spins or orbitals brings, so the crystal may be unstable against one.", "Its volume ends 7% smaller than in the measured structure from which it began. The calculation leaves out thermal and zero-point expansion.", "The strongest bonds, judged by their lengths, form separate C₃₀H₂₂O₂ and C₁₀H₁₀O₂N₂ groups, and the shortest contact between those is H–O at 1.66 Å. Between atoms other than H it is O–O at 2.64 Å.", "No moments survive from a start with parallel spins.", "The band gap is indirect, from the zone-boundary point k = (0, 0, 0.5) to a point near k = (0.45, 0.04, 0.23). The least direct gap lies at a point near k = (0.35, 0.2, −0.31). Here k is in the reciprocal axes of the conventional cell."]}, "run_times": {"relaxation_and_ground_state": ["The learned potential PET-MAD, first guess at the structure, which DFT may not use (78 atoms): 45 s on 4 vCPUs (Intel Xeon).", "r²SCAN+rVV10 single point, 2 runs (78 atoms, 12 k-points, spin-polarised): 11 to 17 s each on 16 vCPUs.", "r²SCAN+rVV10 relaxation, 4 runs (78 atoms): from 36 s (12 k-points, 2 steps) to 47 s (60 k-points, 2 steps) on 16 vCPUs (Intel Xeon), summing to 2.9 min.", "r²SCAN+rVV10 single point with band energies, 3 runs (78 atoms, 12 k-points): from 18 s (bands at 45 k-points) to 22 s (bands at 55 k-points) on 16 vCPUs (AMD EPYC), summing to 60 s.", "Together these used 73 vCPU-minutes."]}}